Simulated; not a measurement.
{"formula": "Mn2VO4", "space_group": "Cm", "property": "magnetic ordering temperature, exchange couplings and magnons", "method": {"name": "r²SCAN+U (U = 1.7 eV on Mn and 1 eV on V) fit to collinear orders' energies, with a classical Monte Carlo", "program": "The DFT code and UppASD 6.0.2", "known_error": "On oxides and fluorides with a U it was mostly too low, and came within a quarter of the measured ordering temperature for 7 of 9 in our first test but only 1 of 11 in a second, where it gave 0.1 to 2 times the measured one, and it was far too high for a ferromagnetic iodide."}, "notes": ["These values belong to the calculated collinear order, which may well not be the real one, and another order would have others.", "The couplings are from the energies of collinear orders, with the relaxed crystal held. 36 runs were made, in cells of up to 28 atoms. The k-meshes have 64 to 125 points.", "The model leaves out anisotropy, which can hold a collinear order against a small gain.", "The Curie–Weiss temperature is much rougher than an ordering temperature, and can have the wrong sign where couplings compete.", "A coupling's neighbours are the number of such pairs that an atom of its first site has, on average.", "With a U the couplings and magnons may still be too strong. Classical spins order too low, which can hide that in the temperature.", "An element's sites are numbered as they come in the structure.", "The remaining notes are on the crystal's structure and ground state.", "In our tests on oxides, the gap in r²SCAN with a U missed measured ones by 0.5 eV on average, and was about as often too wide as too narrow.", "r²SCAN+U can choose the wrong magnetic order, or give one to a crystal that really has none.", "With a U, an order of the d orbitals can distort a crystal far more than it really does."], "caution": "Some of these results are doubtful; see the notes after them.", "values": {"curie_temperature_K": null, "mean_field_temperature_K": null, "curie_weiss_temperature_K": 62, "model_keeps_the_order": false, "magnon_bandwidth_meV": null, "mean_spins_with_what_they_induce_μB": {"Mn1": 5.0, "Mn3": 4.0, "Mn2": 5.0, "V1": 2.0, "V2": 2.0}, "chief_couplings": [{"pair": "Mn3–V1", "distance_Å": 2.97, "neighbours": 1, "spins": "parallel", "J_meV": 35.4}, {"pair": "Mn3–V1", "distance_Å": 3.08, "neighbours": 1, "spins": "parallel", "J_meV": 4.5}, {"pair": "Mn3–Mn3", "distance_Å": 2.98, "neighbours": 1, "spins": "parallel", "J_meV": 18.3}, {"pair": "Mn3–Mn2", "distance_Å": 3.02, "neighbours": 1, "spins": "opposed", "J_meV": -9.9}, {"pair": "Mn3–Mn2", "distance_Å": 3.02, "neighbours": 1, "spins": "opposed", "J_meV": -7.4}, {"pair": "Mn3–V2", "distance_Å": 3.49, "neighbours": 1, "spins": "parallel", "J_meV": 23.5}, {"pair": "Mn3–V2", "distance_Å": 3.51, "neighbours": 1, "spins": "parallel", "J_meV": 19.2}, {"pair": "Mn1–V1", "distance_Å": 3.49, "neighbours": 2, "spins": "parallel", "J_meV": 4.3}, {"pair": "Mn1–V1", "distance_Å": 3.61, "neighbours": 1, "spins": "parallel", "J_meV": -9.4}, {"pair": "Mn1–Mn2", "distance_Å": 3.5, "neighbours": 1, "spins": "opposed", "J_meV": -7.1}, {"pair": "Mn1–Mn2", "distance_Å": 3.61, "neighbours": 2, "spins": "opposed", "J_meV": -8.0}, {"pair": "Mn1–Mn3", "distance_Å": 3.51, "neighbours": 2, "spins": "parallel", "J_meV": 13.7}, {"pair": "Mn1–Mn3", "distance_Å": 3.51, "neighbours": 2, "spins": "parallel", "J_meV": 9.1}, {"pair": "Mn1–Mn3", "distance_Å": 3.63, "neighbours": 2, "spins": "parallel", "J_meV": -13.7}, {"pair": "V1–V2", "distance_Å": 3.53, "neighbours": 2, "spins": "parallel", "J_meV": 4.6}, {"pair": "V1–V2", "distance_Å": 3.57, "neighbours": 1, "spins": "parallel", "J_meV": -5.9}]}, "measured": ["Measured on Mn2VO4 (spinel, Fd-3m): Curie-Weiss temperature -310 K (asymptotic, from Néel hyperbola fit)."], "structure": {"cell": {"a": 10.444, "b": 6.059, "c": 6.101, "beta": 125.53}, "sites": [["Mn", "2a", 0, 0, 0], ["Mn", "2a", 0.3761, 0, 0.6069], ["Mn", "4b", 0.1284, 0.246, 0.6162], ["V", "2a", 0.3771, 0, 0.1038], ["V", "2a", 0.7552, 0, 0.2241], ["O", "2a", 0.1297, 0, 0.4086], ["O", "2a", 0.1411, 0, 0.8786], ["O", "2a", 0.6267, 0, 0.3413], ["O", "2a", 0.6322, 0, 0.8341], ["O", "4b", 0.3616, 0.2263, 0.8649], ["O", "4b", 0.3897, 0.2383, 0.3535]], "relaxed_in": "r²SCAN+U (U = 1.7 eV on Mn and 1 eV on V)", "starting_structure": "a calculated one from the Materials Project"}, "ground_state": {"method": "r²SCAN+U", "program": "dft", "energy_above_hull_meV_per_atom": 75, "magnetic_order": "ferrimagnetic"}, "notes_on_the_results": {"notes": ["They are fitted to E = −Σ J e·e over pairs of unit vectors, so a positive J favours parallel spins. There are 22 couplings, out to 3.7 Å, which take in those of longer bonds. Of the couplings, 6 are too small to tell from none, and taken as none. The fit has no separate term for one bond within that reach, at 3.53 Å, so its coupling is either missing or taken in by others. The fit misses the energies by 1.5 meV per spin, where those energies span 73 meV per spin. So large a misfit could hide weak couplings that matter, so the results are rough.", "All of one atom's couplings add up to: Mn1 +40.5, Mn3 +127, Mn2 +57.7, V1 +82.4, V2 +88.8 meV. In such a sum each counts as positive where it favours this order. In the model, parallel spins lie 19 meV per spin above this order, with the structure held.", "Cooled in UppASD, the model ends in another collinear order, 9.2 meV per spin below this order. That gain is 17.5% of the cooled state's energy. In that state the Mn3–Mn2 pairs at 3.02 Å that are opposed in this order have a mean cosine of 0.00, and the Mn1–Mn3 pairs at 3.63 Å that are parallel in this order have a mean cosine of −1.00.", "In a classical Monte Carlo (UppASD) the cooled state orders at 296 K, against 460 K in mean field. Since that state isn't the collinear order that was calculated, neither of its temperatures is given as a value. In a ferrimagnet the Curie–Weiss temperature describes only the susceptibility far above the transition, and says little about the transition itself.", "With the same couplings, quantum spins that all had one S would have mean-field and Curie–Weiss temperatures (S + 1)/S times as large as these classical ones. But the model's moments differ in size, and if the real spins do too, no such factor holds.", "The remaining notes are on the crystal's structure and ground state.", "The crystal's relaxation began in space group R3m with 14 atoms in the primitive cell, and didn't keep that symmetry.", "Another structure of this formula, one built by analogy in space group C2/c, lies 66 meV per atom below the crystal.", "Against the structure on which the magnetic orders were first compared, the lowest one's relaxation strains the crystal by up to 1.1% and shifts atoms by up to 0.15 Å."]}, "run_times": {"this_property": ["r²SCAN+U single point, 12 runs (14 atoms, 5×5×5 k-mesh, spin-polarised): 49 to 83 s each on 4 vCPUs (Intel Xeon), summing to 14 min.", "r²SCAN+U single point, 24 runs (spin-polarised): from 24 s to 2.5 min (both of those: 28 atoms, 64 k-points) on 16 vCPUs, summing to 24 min.", "UppASD, classical Heisenberg Monte Carlo temperature scan with the model's ground state (6 spins and 28 couplings per cell, supercells of some thousands of spins): 26 s on 16 vCPUs (AMD EPYC).", "Together these used 7.5 vCPU-hours."]}}